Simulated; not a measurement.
{"formula": "Sc2ZrGa4", "space_group": "I4/mmm", "property": "Bader charges", "method": {"name": "r²SCAN, with Bader's analysis of the density", "program": "our DFT code", "known_error": "In our tests on over 100 crystals, our DFT code's and VASP's mean charges of an element differed by 0.01 e in the median, and by about 0.3 e at most, in perchlorates, where our DFT code's match a calculation with all the electrons."}, "notes": ["A Bader charge is not an oxidation state: in a salt it's usually smaller, and in an alloy it also counts how the atoms share the space.", "Our own script averages the atoms' charges, and gives any maximum of the density on a bond between two like atoms of a non-metal or metalloid to those atoms.", "Electrons between the atoms, as in an electride, count as an atom's unless the density has a maximum there."], "structure": {"cell": {"a": 6.625, "c": 5.948}, "sites": [["Sc", "4d", 0, 0.5, 0.25], ["Zr", "2a", 0, 0, 0], ["Ga", "8h", 0.3061, 0.3061, 0]], "relaxed_in": "r²SCAN", "starting_structure": "a calculated one from the Alexandria database"}, "values": {"mean_charges_e": {"Sc": 1.4, "Zr": 1.33, "Ga": -1.03}, "mean_basin_volumes_Å3": {"Sc": 11.5, "Zr": 18.1, "Ga": 22.4}}, "ground_state": {"method": "r²SCAN", "program": "our DFT code", "energy_above_hull_meV_per_atom": 86, "magnetic_order": "none"}, "run_times": {"this_property": ["Our DFT code, r²SCAN single point with Bader charges (7 atoms, 9×9×9 k-mesh): 14 s on 4 vCPUs (AMD EPYC)."]}}